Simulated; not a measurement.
{"formula": "SrCaCdP2", "space_group": "Cmc2_1", "property": "effective masses", "method": {"name": "r²SCAN+rVV10 without spin–orbit coupling or phonons, as the bare bands' conductivity masses, averaged over each edge's carriers at 300 K", "program": "The DFT code and BoltzTraP2 26.3.1", "known_error": "In our tests against HSE06 with spin–orbit coupling, r²SCAN's mean masses were 8% off for the electrons of 12 semiconductors and 13% off for the holes of nine, which were mostly too light."}, "notes": ["A carrier's mass is the harmonic mean over directions.", "The distance to the next band is the least at one k-point, among the states within 0.1 eV of the edge.", "Coordinates of k are in the reciprocal axes of the conventional cell.", "The remaining notes are on the crystal's structure and ground state.", "The gap in r²SCAN+rVV10 is typically 20 to 30% too narrow, by our tests."], "structure": {"cell": {"a": 4.261, "b": 16.731, "c": 6.913}, "sites": [["Sr", "4a", 0, 0.199, 0], ["Ca", "4a", 0, 0.0296, 0.3184], ["Cd", "4a", 0, 0.4023, 0.1529], ["P", "4a", 0, 0.1727, 0.5435], ["P", "4a", 0, 0.4416, 0.5287]], "relaxed_in": "r²SCAN+rVV10", "starting_structure": "a calculated one, made by putting other elements into a structure from the Materials Project or the Crystallography Open Database and relaxing it with the learned potential PET-OMat"}, "values": {"electron_mass_mₑ": 0.4, "electron_masses_by_direction_mₑ": {"along a": 0.18, "along c": 0.98, "along b": 1.2}, "electron_density_of_states_mass_mₑ": 0.57, "effective_density_of_conduction_states_at_300_K_per_cm3": 1.1e+19, "conduction_bottom_at": "zone-boundary point k = (0, 1, 0)", "distance_to_the_next_conduction_band_eV": 0.65, "hole_mass_mₑ": 0.56, "hole_masses_by_direction_mₑ": {"along a": 0.44, "along c": 0.6, "along b": 0.73}, "hole_density_of_states_mass_mₑ": 0.76, "effective_density_of_valence_states_at_300_K_per_cm3": 1.7e+19, "valence_top_at": "Γ", "distance_to_the_next_valence_band_eV": 0.0}, "ground_state": {"method": "r²SCAN+rVV10", "program": "dft", "energy_above_hull_meV_per_atom": 0, "magnetic_order": "none"}, "run_times": {"this_property": ["r²SCAN+rVV10 single point with band energies (10 atoms, 48 k-points, bands at 51 k-points): 29 s on 4 vCPUs (Intel Xeon).", "r²SCAN+rVV10 single point with band energies, 5 runs (10 atoms, 48 k-points): from 8 s (bands at 248 k-points) to 15 s (bands at 320 k-points) on 16 vCPUs (AMD EPYC), summing to 61 s.", "BoltzTraP2, band interpolation and Boltzmann transport (10 atoms, 5 bands, 677 irreducible k-points): 24 s on 4 vCPUs (AMD EPYC).", "Together these used 20 vCPU-minutes."]}}